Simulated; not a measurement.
{"reaction": "ReCp(CO)2(py) → ReCp(CO)(py) + CO", "what": "Loss of CO from dicarbonyl(cyclopentadienyl)(pyridine)rhenium as a neutral molecule, in the gas", "ligands": {"Cp": "cyclopentadienyl", "CO": "carbonyl", "py": "pyridine"}, "about": "Each species is calculated as one uncharged molecule in vacuum, in its lowest form found, whatever its form in a real solid, liquid or vapour. Molecules are chosen to fill series, and some have never been made.", "series": ["Loss of CO from ReCp(CO)2Z (Z neutral) as a neutral molecule, in the gas"], "method": {"program": "The DFT code, in Gaussian basis sets, with all electrons and scalar relativity (X2C).", "structures": "Shapes, conformers and spins were searched with the learned potential OrbMol-v2. The lowest few of each spin were then relaxed in PBE0-D3(BJ), which also gave the harmonic vibrations. That used x2c-TZVPPall on C and H, and the energies' basis on other atoms.", "energies": "Single points on those structures, each with a search for lower electronic states, in x2c-TZVPPall (quadruple zeta from K on) with added diffuse functions, and with no counterpoise correction. Open shells are unrestricted, and so is a singlet where that lowers it. Each species has the spin that is lowest in ωB97M-V, which is the main method. ωB97M(2) is a double hybrid. Its second-order term can fail badly for a partly filled d shell, above all in the first row.", "CCSD(T)": "On restricted Hartree–Fock orbitals, in x2c-TZVPPall, plus MP2's change on going to x2c-QZVPPall with added diffuse functions. Hf to Hg instead have cc-pwCVTZ-PP and cc-pwCVQZ-PP, with core potentials. The valence is correlated, with any shells just under it, and the rest is frozen. It isn't extrapolated to a complete basis.", "thermal_terms": "An ideal gas at 1 bar, of rigid rotors with PBE0-D3(BJ)'s unscaled harmonic vibrations. The entropy of modes under about 100 cm⁻¹ is damped by Grimme's formula. Only one conformer counts, so entropies and free energies of floppy molecules are rough. All the methods share these terms, and the spin–orbit shift.", "charges_and_bond_orders": "Intrinsic charges and spin populations come from the DFT code's own form of intrinsic atomic orbitals, and bond orders are Wiberg–Mayer indices in similar orbitals.", "spin_orbit_coupling": "Its shift is that of self-consistent two-component PBE0, in a triple-zeta basis with spin–orbit core potentials on heavy atoms. A light degenerate radical has its first-order lowering instead, and a free F, Cl or Br atom has its hydride's shift plus that lowering (an atom's from the DFT code's built-in PBE atom)."}, "check_against_measurements": "This reaction counts as unchecked, as the check had too few cases like it. On 25 measured binding enthalpies of neutral ligands (mostly CO on transition metals, and amines and ethers on group 13), ωB97M-V is off by a mean of 13 kJ/mol (12%), and misses the marks that were set beforehand.", "check_of_the_search": "Of 139 random reactions that were searched again, with 2.5 times the effort and other random starts, 0 of 263 species and 2 of 32 saddles came out over 4 kJ/mol lower. The largest fall in a barrier was 41 kJ/mol (13%). The reaction enthalpies moved by a mean of 0.1 kJ/mol (0.04%). That leaves out 1 whose repeat hadn't ended.", "doubts": ["Some of these results are doubtful; see the notes after them."], "products_less_reactants": {"enthalpy_at_298_K_kJ_per_mol": {"ωB97M-V": 267.4, "PBE0-D3(BJ)": 293.9, "r²SCAN-D4": 299.6, "ωB97M(2)": 275.8, "CCSD(T)": 262.2}, "agreement": "The 5 values agree on its sign. They span 37 kJ/mol, or 14% of ωB97M-V's.", "its_parts_kJ_per_mol": {"ωB97M-V electronic energy": 280.1, "spin–orbit shift": -3.9, "PBE0-D3(BJ) zero-point energy": -12.4, "heating to 298 K": 3.6}, "PBE0-D3(BJ)_entropy_at_298_K_J_per_mol_K": 161, "ωB97M-V_Gibbs_energy_at_1_bar_kJ_per_mol": {"298 K": 220, "500 K": 186, "700 K": 153}, "D3(BJ)_dispersion's_part_of_PBE0's_value_kJ_per_mol": 12.6}, "the_broken_bond_in_PBE0-D3(BJ)": {"ligand": "CO", "distances_Å": {"Re–C": 1.885}, "bond_order": 1.28, "relaxed_force_constant_N_per_m": 410, "ligand's_intrinsic_charge_e": -0.21, "ligand's_Bader_charge_e": -0.42, "electronic_energy_to_part_the_unrelaxed_fragments_kJ_per_mol": 352, "their_relaxation_afterwards_kJ_per_mol": {"the rest": -38, "the ligand": -7}}, "ceilings_on_the_rate": {"method": "A rough ceiling, as no path was searched: the equilibrium constant, times the rate at which the two products would rejoin if every collision of hard spheres 5 Å across did so, and at most kT/h. A barrier to rejoining, a change of spin or the need to line up makes the real rate lower, perhaps by powers of ten. It's the forward rate alone, in the high-pressure limit, so a small molecule at a reactor's pressure can be far slower, and a surface far faster. The rates aren't checked against measurements, and an error of 10 kJ/mol changes one 8-fold at 300 °C. The methods share their entropies, whose error can be tenfold too, and isn't in the spread.", "200 °C": {"log10_of_the_rate_per_s": {"ωB97M-V": -11.2, "PBE0-D3(BJ)": -14.1, "r²SCAN-D4": -14.7, "ωB97M(2)": -12.1, "CCSD(T)": -10.6}, "spread_across_methods_in_powers_of_ten": 4.1, "in_ωB97M-V": {"set_by": "the products' parting", "ΔH_kJ_per_mol": 267, "log10_of_the_prefactor_of_exp(−ΔH/RT)_per_s": 18.3}}, "300 °C": {"log10_of_the_rate_per_s": {"ωB97M-V": -6.0, "PBE0-D3(BJ)": -8.5, "r²SCAN-D4": -9.0, "ωB97M(2)": -6.8, "CCSD(T)": -5.6}, "spread_across_methods_in_powers_of_ten": 3.4, "in_ωB97M-V": {"set_by": "the products' parting", "ΔH_kJ_per_mol": 266, "log10_of_the_prefactor_of_exp(−ΔH/RT)_per_s": 18.2}}, "400 °C": {"log10_of_the_rate_per_s": {"ωB97M-V": -2.4, "PBE0-D3(BJ)": -4.5, "r²SCAN-D4": -4.9, "ωB97M(2)": -3.1, "CCSD(T)": -2.0}, "spread_across_methods_in_powers_of_ten": 2.9, "in_ωB97M-V": {"set_by": "the products' parting", "ΔH_kJ_per_mol": 265, "log10_of_the_prefactor_of_exp(−ΔH/RT)_per_s": 18.1}}}, "species": [{"species": "ReCp(CO)2(py)", "name": "dicarbonyl(cyclopentadienyl)(pyridine)rhenium", "formula": "C12H10NO2Re", "spin": "singlet", "spins_tried": ["singlet", "triplet", "quintet"], "starts_relaxed": {"by the learned potential": 46, "by DFT, until clearly higher": 7}, "in_PBE0-D3(BJ)": {"bonds_to_the_centre": [{"ligand": "Cp", "count": 1, "binds": "by 5 of its 5 possible donor atoms", "distances_Å": {"Re–C": [2.232, 2.233, 2.306, 2.306, 2.32]}, "sum_of_those_bonds'_orders": 1.38, "ligand's_intrinsic_charge_e": -0.37}, {"ligand": "CO", "count": 2, "distances_Å": {"Re–C": 1.885}, "bond_order": 1.28, "relaxed_force_constant_N_per_m": 410, "ligand's_intrinsic_charge_e": -0.21}, {"ligand": "py", "count": 1, "distances_Å": {"Re–N": 2.13}, "bond_order": 0.49, "relaxed_force_constant_N_per_m": 183, "ligand's_intrinsic_charge_e": 0.19}], "angles_degrees": {"C–Re–C": [89], "C–Re–Cp": [126], "C–Re–N": [92, 93], "Cp–Re–N": [121]}, "centre's_charge_e": {"intrinsic": 0.59, "Bader": 1.21}, "dipole_moment_D": 6.72, "highest_filled_level_eV": -5.47, "orbital_gap_eV": 3.66, "zero_point_energy_kJ_per_mol": 507.7, "entropy_at_298_K_J_per_mol_K": 511, "strongest_harmonic_infrared_bands_[cm⁻¹,km/mol]": [[710, 44], [809, 32], [1517, 39], [1975, 1169], [2029, 1130]], "atoms_Å": "Re 0.000 0.000 0.000; C 0.107 1.129 2.024; C -0.889 0.129 2.124; C -1.881 0.416 1.129; C -1.490 1.600 0.446; C -0.255 2.055 1.015; H 1.011 1.170 2.613; H -0.910 -0.683 2.833; H -2.790 -0.139 0.963; H -2.053 2.099 -0.326; H 0.284 2.948 0.744; C -0.504 -1.738 -0.528; O -0.878 -2.798 -0.812; C 0.209 0.472 -1.813; O 0.291 0.821 -2.916; C 2.418 -1.664 0.840; C 3.735 -1.977 1.108; C 4.737 -1.119 0.687; C 4.366 0.026 0.002; C 3.028 0.272 -0.230; N 2.049 -0.549 0.187; H 1.611 -2.315 1.144; H 3.961 -2.893 1.638; H 5.779 -1.341 0.880; H 5.102 0.729 -0.364; H 2.703 1.149 -0.771"}}, {"species": "ReCp(CO)(py)", "name": "carbonyl(cyclopentadienyl)(pyridine)rhenium", "formula": "C11H10NORe", "spin": "singlet", "spins_tried": ["singlet", "triplet", "quintet"], "electronic_energies_of_other_low_spins_over_this_one_kJ_per_mol": {"triplet": {"ωB97M-V": 19.7, "PBE0-D3(BJ)": 17.2, "r²SCAN-D4": 14.8, "ωB97M(2)": 38.4}}, "starts_relaxed": {"by the learned potential": 74, "by DFT, until clearly higher": 6}, "in_PBE0-D3(BJ)": {"bonds_to_the_centre": [{"ligand": "Cp", "count": 1, "binds": "by 5 of its 5 possible donor atoms", "distances_Å": {"Re–C": [2.144, 2.174, 2.223, 2.259, 2.265]}, "sum_of_those_bonds'_orders": 2.05, "ligand's_intrinsic_charge_e": -0.32}, {"ligand": "CO", "count": 1, "distances_Å": {"Re–C": 1.875}, "bond_order": 1.41, "relaxed_force_constant_N_per_m": 388, "ligand's_intrinsic_charge_e": -0.27}, {"ligand": "py", "count": 1, "distances_Å": {"Re–N": 2.095}, "bond_order": 0.53, "relaxed_force_constant_N_per_m": 174, "ligand's_intrinsic_charge_e": 0.14}], "angles_degrees": {"C–Re–Cp": [122], "C–Re–N": [100], "Cp–Re–N": [133]}, "centre's_charge_e": {"intrinsic": 0.45, "Bader": 0.99}, "dipole_moment_D": 6.54, "highest_filled_level_eV": -4.75, "orbital_gap_eV": 2.58, "zero_point_energy_kJ_per_mol": 481.9, "entropy_at_298_K_J_per_mol_K": 474, "strongest_harmonic_infrared_bands_[cm⁻¹,km/mol]": [[706, 44], [1039, 50], [1510, 45], [1656, 33], [1952, 1394]], "atoms_Å": "Re 0.000 0.000 0.000; C 1.189 1.667 0.953; C 0.415 2.096 -0.186; C -0.971 1.938 0.168; C -1.043 1.326 1.448; C 0.300 1.164 1.920; H 2.267 1.685 1.024; H 0.791 2.597 -1.063; H -1.810 2.209 -0.453; H -1.941 1.080 1.991; H 0.576 0.722 2.866; C -1.359 -0.519 -1.182; O -2.277 -0.673 -1.887; C 2.611 -1.460 0.113; C 3.664 -2.275 -0.249; C 3.661 -2.868 -1.501; C 2.576 -2.633 -2.334; C 1.541 -1.838 -1.894; N 1.551 -1.228 -0.690; H 2.593 -0.951 1.067; H 4.479 -2.425 0.445; H 4.479 -3.502 -1.818; H 2.516 -3.079 -3.318; H 0.662 -1.660 -2.495"}}, {"species": "CO", "name": "carbon monoxide", "formula": "CO", "smiles": "[C-]#[O+]", "spin": "singlet"}], "notes_on_the_results": {"doubts": ["In ωB97M-V the triplet of ReCp(CO)(py) is only 20 kJ/mol higher, which is too little to be sure of its spin."]}, "run_times": ["search over shapes, conformers and spins, with the learned potential OrbMol-v2, 3 runs (2 to 26 atoms): 11 to 239 s each on 4 vCPUs (Intel Xeon).", "PBE0-D3(BJ) relaxations and vibrations, in the DFT code, 2 runs (24 to 26 atoms): 3,600 to 8,067 s each on 16 vCPUs (Intel Xeon).", "single points in four functionals, with PBE0's charges and bond orders, in the DFT code, 3 runs (24 to 26 atoms): 368 to 955 s each on 16 vCPUs (AMD EPYC).", "PBE0-D3(BJ) relaxations and vibrations, in the DFT code (2 atoms): 6 s on 4 vCPUs (AMD EPYC).", "single points in four functionals, with PBE0's charges and bond orders, in the DFT code (2 atoms): 9 s on 4 vCPUs (AMD EPYC).", "PBE0 single points without and with spin–orbit coupling, in the DFT code (26 atoms): 40 s on 16 vCPUs (AMD EPYC).", "CCSD(T) in a triple-zeta basis, and MP2 in a quadruple-zeta one, in the DFT code, 2 runs (24 to 26 atoms): 88 to 102 s each on one H200.", "PBE0 single points without and with spin–orbit coupling, in the DFT code (24 atoms): 119 s on 8 vCPUs (AMD EPYC).", "PBE0 single points without and with spin–orbit coupling, in the DFT code (2 atoms): 3 s on 4 vCPUs (AMD EPYC).", "CCSD(T) in a triple-zeta basis, and MP2 in a quadruple-zeta one, in the DFT code (2 atoms): 3 s on 4 vCPUs (AMD EPYC).", "PBE0-D3(BJ) single points of the two unrelaxed fragments, in the DFT code (24 atoms): 204 s on 8 vCPUs (AMD EPYC)."]}